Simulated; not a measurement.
{"title": "Selective deposition: the packing of a layer of OctSH [1-octanethiol] on amorphous HfO₂ with 6.7 OH per nm²", "series": [{"series": "Selective deposition: a layer of OctSH [1-octanethiol] on each surface", "what_changes": "the surface"}, {"series": "Selective deposition: a layer of each inhibitor on amorphous HfO₂ with 6.7 OH per nm²", "what_changes": "the inhibitor"}], "layer": "a layer of C₈H₁₇S from OctSH, held by S–Hf bonds, in place of some of the face's OH", "equation": "OctSH + OH* → C₈H₁₇S* + H₂O", "notation": "A star marks what is bound to the surface.", "method": {"slab": "The slab was cut from a glass that the learned potential PET-MAD-S 1.6 quenched from the melt, and that r²SCAN+rVV10 relaxed to zero stress. Its lower part is held, and carries three split water molecules. That potential placed the water, and annealed the slab, and r²SCAN+rVV10 then chose among several forms. For this record DFT relaxed all but the 49 held atoms of the slab's 105 (Hf₂₈H₁₄O₆₃), in a periodic cell of 11.05 by 10.82 Å at 92° (1.19 nm²) that is 37.5 Å high.", "dft": "Plane-wave PAW DFT, with a cutoff of 540 eV (around which the plane waves fade out), the Γ point alone, Gaussian smearing of 0.01 eV and a dipole correction. Each gas is one molecule in a box, at the same cutoff. Structures were converged on r²SCAN+rVV10's own forces, nearly always to 0.04 eV/Å, and to 0.1 unless a doubt says otherwise, by our optimiser, in which a learned potential only chooses the next point. Each energy is then a single point with a search for lower electronic states, magnetic ones included. The values in HSE06-D3(BJ), optB88-vdW, rev-vdW-DF2 and ωB97M-V are such single points on r²SCAN+rVV10's structures, and not those methods' own minima or saddles.", "form": "Its form is the product of a first reaction on the clean face: condensation of its S–H with the face's O–H group. Our rule on r²SCAN+rVV10's rates picked it as the likeliest to last, of the forms that were calculated.", "search": "Molecules were added one at a time, from 477 starts in all, which the potential PET-MAD (PET-MAD-S 1.6, learned from r²SCAN without spin), with D3(BJ) added, relaxed and ranked. In that search each took the lowest site that was left, and the earlier ones kept theirs, though DFT may have preferred other sites at each coverage. The best were also annealed from 450 K with a second learned potential. At each listed coverage DFT took a few steps from the best few of each search, and relaxed the lowest. A lower packing may exist.", "lower_forms": "In r²SCAN+rVV10, the search for a precursor's reactions on this layer found the layer with a hole 0.12 eV lower. In r²SCAN+rVV10, a start from the packing of an inhibitor with other tails found the cell with 2 molecules 0.17 eV lower, the cell with 3 molecules 0.27 eV lower and the cell with 4 molecules 0.60 eV lower. DFT relaxed each such form, in which molecules or protons have moved, and perhaps some of the face's own atoms and bonds. The energies below are the lowest forms', but the structures, their other properties and the run times are the first search's."}, "known_errors": ["This method's transition states missed our check against measurements: r²SCAN+rVV10 put 18 of 19, mostly of small molecules on silicon and metals, lower against the gas than experiments do, and was off by 0.38 eV on average (76% of their mean size, or 3.7 decades in a rate at 250 °C), and rev-vdW-DF2 by 0.30 eV (59%). A second check judged r²SCAN+rVV10's mean errors by pass marks that we fixed beforehand. Its measurements are mostly of small molecules, and its desorptions mostly of weakly bound ones, near 200 K. The 55 free-energy barriers to desorption from metals were 22% off, mostly too high, which passes, but is no better than guessing one value for all (rev-vdW-DF2 was 30% off, mostly too low, and misses). Without Au and Ag r²SCAN+rVV10's error is 32%, which would miss. The 31 on bare oxides and graphite were 18% off, which passes (rev-vdW-DF2 was 29% off, and misses). The 20 prefactors of desorption were 1.5 decades off, mostly too high, which only just passes, but is no better than guessing one value for all. The 16 free-energy barriers to a first reaction on metals were 26% off, mostly too low, which misses (rev-vdW-DF2 was 26% off, mostly too low, and misses). The 14 free-energy barriers to a layer's decomposition on metals were 51% off, mostly too high, which misses, and is no better than guessing one value for all (rev-vdW-DF2 was 50% off, and misses). The worst was four times too high, in a perfect layer that left its fragments no free site, and 3 more layers gave no value. The 10 chances that a precursor reacts at a collision were 4.2 decades off, too high in 8, which misses, and is no better than guessing one value for all (rev-vdW-DF2 was 4.0 decades off, too high in 8, and misses). About half of those references are our estimates from the dose that saturates a face, whereas the calculation is for its best site. The 12 chances that H₂ or CH₄ reacts at a collision with a metal were 1.6 decades off, too high in 12, which passes (rev-vdW-DF2 was 1.0 decades off, too high in 10, and passes). The 43 full layers' densities were 27% off, which misses. On metals the outcome was right for 42 of 43 molecules that react on heating, and 18 of 27 that leave whole, which misses. Another 5 of its slowest cases hadn't ended. No rate was checked for a precursor of Mo, Ru or Hf, on a native oxide, or for any precursor on a layer.", "Of 30 random early layers that were searched again, twice as hard and from another seed, 28 (nine on conductors) were compared in r²SCAN+rVV10, as the other two had since been given another form. The full layer's count changed in 10 (36%), by one molecule in seven and by two in three, so its density is rough. At the same coverage the mean energy of adding moved by 0.05 eV on average (4% of its mean size), either way. The first molecule's moved by over 0.1 eV in five, and by 0.69 eV (32%) at most.", "This is one patch of 1.2 nm² of one glass, whose sites differ from each other and from other patches'.", "Every molecule takes one form, that of the first on the clean face, and counts only if it lies about as close to the face as that. Later reactions, such as further bonds to the face or cross-links, are left out, as are the barriers to adding each molecule. The cell holds a whole number of molecules, so the density comes in steps of 0.84 per nm². A real layer has disorder and gaps that so small a cell can't show.", "Energies are electronic ones, extrapolated to no smearing, with no zero-point, thermal or entropy terms and no spin–orbit coupling. They hold for this slab and coverage, and the slab's size wasn't varied for this case.", "These are calculated steps on ideal slabs, and no forecast of whether or where a film grows, even where the methods agree. A rule that we built on such steps called 22 of 50 published cases of selective deposition rightly (44%), where always saying “no selectivity” gets 25."], "coverages": {"about": "An energy of adding is the equation's, for each molecule that was added since the row before, and is negative where that is favourable. Heights are those of each molecule's top atom above the clean face's four highest heavy atoms. The hidden share and the widest opening (a circle's diameter) are of the molecules' van der Waals spheres, seen from straight above. The spacing is the mean distance to the nearest molecule's foot. Charges are Bader's, for each molecule's largest fragment. All but the energies are r²SCAN+rVV10's.", "in_order": [{"molecules": 0, "per_nm2": 0.0, "protons_on_the_face": {"O–H": 8}, "dipole_e_Å": 0.45, "levels_from_the_vacuum_eV": {"highest_filled": -5.68, "lowest_empty": -1.4}}, {"molecules": 1, "per_nm2": 0.8, "bonds_to_the_face": {"S–Hf": {"for_each_molecule": 2.0, "mean_Å": 2.68}}, "heights_Å": [2.3], "spacing_Å": 10.8, "hidden_share": 0.46, "widest_opening_Å": 5.4, "charge_e": -0.62, "protons_on_the_face": {"O–H": 7}, "dipole_e_Å": 0.33, "levels_from_the_vacuum_eV": {"highest_filled": -5.84, "lowest_empty": -1.56}}, {"molecules": 2, "per_nm2": 1.7, "bonds_to_the_face": {"S–Hf": {"for_each_molecule": 1.5, "mean_Å": 2.65}}, "heights_Å": [2.3, 5.1], "spacing_Å": 5.2, "hidden_share": 0.81, "widest_opening_Å": 2.6, "charge_e": -0.63, "protons_on_the_face": {"O–H": 6}, "dipole_e_Å": 0.2, "levels_from_the_vacuum_eV": {"highest_filled": -5.31, "lowest_empty": -1.76}}, {"molecules": 3, "per_nm2": 2.5, "bonds_to_the_face": {"S–Hf": {"for_each_molecule": 1.7, "mean_Å": 2.65}}, "heights_Å": [3.7, 5.1, 6.8], "spacing_Å": 4.1, "hidden_share": 0.94, "widest_opening_Å": 1.2, "charge_e": -0.62, "protons_on_the_face": {"O–H": 5}, "dipole_e_Å": 0.13, "levels_from_the_vacuum_eV": {"highest_filled": -5.32, "lowest_empty": -2.04}}, {"molecules": 4, "per_nm2": 3.3, "bonds_to_the_face": {"S–Hf": {"for_each_molecule": 1.5, "mean_Å": 2.59}}, "heights_Å": [6.9, 7.2, 7.5, 9.5], "spacing_Å": 3.4, "hidden_share": 0.98, "widest_opening_Å": 0.5, "charge_e": -0.61, "protons_on_the_face": {"O–H": 4}, "dipole_e_Å": 0.15, "levels_from_the_vacuum_eV": {"highest_filled": -5.28, "lowest_empty": -1.86}}, {"molecules": 5, "is": "the full layer", "bonds_to_the_face": {"S–Hf": {"for_each_molecule": 1.6, "mean_Å": 2.61}}, "heights_Å": [8.0, 8.0, 8.1, 9.1, 9.7], "spacing_Å": 3.3, "hidden_share": 1.0, "widest_opening_Å": 0.0, "charge_e": -0.59, "protons_on_the_face": {"O–H": 3}, "dipole_e_Å": -0.01, "levels_from_the_vacuum_eV": {"highest_filled": -5.08, "lowest_empty": -2.18}}, {"molecules": 6, "per_nm2": 5.0, "is": "one more than the full layer", "bonds_to_the_face": {"S–Hf": {"for_each_molecule": 1.7, "mean_Å": 2.61}}, "heights_Å": [9.0, 9.5, 9.6, 9.7, 10.4, 11.9], "spacing_Å": 3.3, "hidden_share": 1.0, "widest_opening_Å": 0.0, "charge_e": -0.6, "protons_on_the_face": {"O–H": 2}, "dipole_e_Å": 0.25, "levels_from_the_vacuum_eV": {"highest_filled": -5.25, "lowest_empty": -2.3}}]}, "full_layer": {"criterion": "By our own criterion the layer is full once further molecules would each gain over 0.7 eV less than the first, on average. That includes 0.1 eV, as its first molecule lies deeper than in the separate calculation on the clean face. The rest is, roughly and within bounds of our own, how much more weakly a molecule could bind and still be taken up and stay at 200 °C.", "count_by_each_method_among_the_listed_coverages": {"r²SCAN+rVV10": 4, "rev-vdW-DF2": 4, "optB88-vdW": 4, "HSE06-D3(BJ)": 4, "ωB97M-V": 4}}, "values": [{"quantity": "the energy of adding the first molecule", "eV": {"r²SCAN+rVV10": -0.59, "rev-vdW-DF2": -0.44, "optB88-vdW": -0.72, "HSE06-D3(BJ)": -0.98, "ωB97M-V": -0.67}, "agreement": "The slab's 5 methods with dispersion agree on the sign, and span 0.54 eV, or 92% of r²SCAN+rVV10's value."}, {"quantity": "the mean energy of adding a molecule, up to the full layer", "eV": {"r²SCAN+rVV10": -0.18, "rev-vdW-DF2": -0.18, "optB88-vdW": -0.43, "HSE06-D3(BJ)": -0.42, "ωB97M-V": -0.3}, "agreement": "The slab's 5 methods with dispersion agree on the sign, and span 0.25 eV, or 139% of r²SCAN+rVV10's value."}], "structure": {"about": "The full layer as r²SCAN+rVV10 relaxed it, in Å, without the hydrogens on carbon. The vacuum lies along +z.", "cell_in_the_plane": [[11.05, 0.0], [-0.3, 10.82]], "molecules": ["C 7.59 7.44 24.86; C 7.26 8.36 23.69; C 5.84 8.21 23.17; C 5.54 9.13 22.00; C 4.12 8.97 21.48; C 3.83 9.83 20.25; C 2.44 9.58 19.69; C 2.09 10.41 18.48; S 3.29 10.15 17.13", "C 10.86 1.83 26.41; C 10.64 2.80 25.26; C 9.20 2.81 24.76; C 8.99 3.76 23.59; C 7.57 3.77 23.05; C 7.41 4.71 21.87; C 6.02 4.73 21.25; C 5.99 5.69 20.09; S 4.40 5.89 19.24", "C 16.52 0.21 25.93; C 16.48 1.17 24.75; C 15.11 1.20 24.06; C 15.06 2.13 22.86; C 13.69 2.17 22.18; C 13.64 3.12 20.99; C 12.26 3.16 20.33; C 12.21 4.01 19.06; S 13.29 3.24 17.80", "C 13.88 5.25 24.83; C 13.67 6.11 23.59; C 12.28 5.95 22.98; C 12.08 6.83 21.75; C 10.70 6.69 21.13; C 10.44 7.61 19.94; C 9.07 7.33 19.34; C 8.60 8.31 18.28; S 6.97 7.76 17.61", "C 12.07 -1.60 24.88; C 11.94 -0.61 23.73; C 10.57 -0.62 23.07; C 10.44 0.36 21.92; C 9.05 0.40 21.30; C 8.91 1.40 20.15; C 7.47 1.52 19.68; C 7.26 2.59 18.61; S 5.45 2.75 18.28"], "atoms_of_the_face_that_they_are_bonded_to": "Hf 4.16 4.82 16.97; Hf 2.23 10.09 14.74; Hf 7.47 6.67 15.37; Hf 5.02 1.34 16.19; Hf 1.87 3.36 15.22"}, "notes_on_the_results": {"doubts": ["At 200 °C, with the inhibitor at 100 Pa and what it gives off at 0.1 Pa, this layer's free energy is about 0.6 eV a cell above that of a layer of 4 molecules, by r²SCAN+rVV10 and a lone molecule's thermal terms. So it would fill only with more of the inhibitor, or less of that gas."]}, "run_times": ["search for a layer's packing with the learned potential PET-MAD and D3(BJ), 7 runs (131 to 287 atoms): 481 to 1,277 s each on 32 vCPUs (AMD EPYC, Intel Xeon).", "r²SCAN+rVV10 relaxation, with the learned potential PET-MAD choosing the steps, 3 runs (105 to 201 atoms): 82 to 566 s each on 16 vCPUs (Intel Xeon).", "r²SCAN+rVV10 single point, with a search for lower electronic states, 9 runs (105 to 249 atoms): 135 to 570 s each on 16 vCPUs (AMD EPYC, Intel Xeon).", "anneals by molecular dynamics, and relaxations with a learned potential, and not DFT, 6 runs (129 to 249 atoms): 53 to 89 s each on one shared H100.", "r²SCAN+rVV10 start of a relaxation, with the learned potential PET-MAD choosing the steps, 30 runs (129 to 249 atoms): 57 to 447 s each on 16 vCPUs (AMD EPYC, Intel Xeon).", "r²SCAN+rVV10 relaxation of a molecule in the DFT code, with the learned potential PET-MAD choosing the steps, 2 runs (3 to 27 atoms): 34 to 57 s each on 8 vCPUs (AMD EPYC, Intel Xeon).", "r²SCAN+rVV10 single point of a molecule in the DFT code, with a search for lower electronic states, 2 runs (3 to 27 atoms): 32 to 53 s each on 8 vCPUs (AMD EPYC, Intel Xeon).", "search for a layer's weakest molecule with the learned potential PET-MAD and D3(BJ) (235 atoms): 126 s on 16 vCPUs (Intel Xeon).", "rev-vdW-DF2 single point, with a search for lower electronic states, 7 runs (105 to 249 atoms): 63 to 279 s each on 16 vCPUs (AMD EPYC, Intel Xeon).", "optB88-vdW single point, with a search for lower electronic states, 7 runs (105 to 249 atoms): 97 to 282 s each on 16 vCPUs (AMD EPYC, Intel Xeon).", "HSE06-D3(BJ) single point, with a search for lower electronic states, 7 runs (105 to 249 atoms): 539 to 2,372 s each on 16 vCPUs (AMD EPYC, Intel Xeon).", "ωB97M-V single point, with a search for lower electronic states, 6 runs (105 to 249 atoms): 2,232 to 5,187 s each on 16 vCPUs (AMD EPYC, Intel Xeon).", "a run of the DFT code that needed more memory (153 atoms): 952 s on 16 vCPUs (Intel Xeon).", "ωB97M-V single point, with a search for lower electronic states (153 atoms): 948 s on 32 vCPUs (AMD EPYC).", "rev-vdW-DF2 single point of a molecule in the DFT code, with a search for lower electronic states, 2 runs (3 to 27 atoms): 11 to 38 s each on 8 vCPUs (AMD EPYC).", "optB88-vdW single point of a molecule in the DFT code, with a search for lower electronic states, 2 runs (3 to 27 atoms): 14 to 38 s each on 8 vCPUs (AMD EPYC).", "HSE06-D3(BJ) single point of a molecule in the DFT code, with a search for lower electronic states (27 atoms): 10 s on one H200.", "ωB97M-V single point of a molecule in the DFT code, with a search for lower electronic states (27 atoms): 104 s on 16 vCPUs (AMD EPYC).", "HSE06-D3(BJ) single point of a molecule in the DFT code, with a search for lower electronic states (3 atoms): 21 s on 8 vCPUs (Intel Xeon).", "ωB97M-V single point of a molecule in the DFT code, with a search for lower electronic states (3 atoms): 71 s on 8 vCPUs (Intel Xeon)."]}